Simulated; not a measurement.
{"formula": "Ca2SnO4", "space_group": "Imma", "property": "large polarons", "method": {"name": "r²SCAN, by Fröhlich's model and Feynman's solution of it, from the band masses, the Born charges and the vibrations at Γ", "program": "dft", "known_error": "In our tests on six simple semiconductors and halides, the electrons' coupling lay within 20% of the value that follows from measurements in five (listed by Devreese, arXiv:cond-mat/0004497) and was half of it in CuCl (whose measured phonon we took from memory), and holes, edges of d or f bands and compounds of Pb, Bi or Po weren't tested."}, "notes": ["Spin–orbit coupling is left out. Where an edge is made of the levels of Sn, other than s levels, it can change that carrier's mass severalfold, and the other values change with the mass.", "Masses are in electron masses, at the polar phonons' energy from each band edge, and α is the Fröhlich coupling. The model leaves out short-range forces, which can trap a carrier whatever its α.", "Here k is in the reciprocal vectors of the cell that is given.", "The remaining notes are on the crystal's structure and ground state.", "The gap in r²SCAN is typically 20 to 30% too narrow, by our tests."], "caution": "Some of these results are doubtful; see the notes after them.", "structure": {"cell": {"a": 6.474, "b": 6.645, "c": 9.523}, "sites": [["Ca", "4a", 0, 0, 0], ["Ca", "4e", 0, 0.25, 0.6114], ["Sn", "4c", 0.25, 0.25, 0.25], ["O", "8h", 0, 0.0373, 0.2486], ["O", "8i", 0.24, 0.25, 0.0364]], "relaxed_in": "r²SCAN", "starting_structure": "a guess, made by putting other elements into another crystal's structure, and relaxing or resizing it with learned potentials"}, "values": {"electron_frohlich_coupling": 1.66, "electron_polaron_binding_meV": 115, "electron_polaron_mass_m_e": 0.52, "hole_frohlich_coupling": 3.58, "hole_polaron_binding_meV": 257, "hole_polaron_mass_m_e": 4.2, "mean_longitudinal_polar_phonon_meV": 68}, "ground_state": {"method": "r²SCAN", "program": "dft", "energy_above_hull_meV_per_atom": 77, "magnetic_order": "none"}, "notes_on_the_results": {"notes": ["ε∞ is 3.40 and ε₀ is 9.39, and 1/ε∞ − 1/ε₀, as a mean over directions, is 0.187. The longitudinal polar modes that screen most lie between 52 and 82 meV.", "Electrons, at Γ: the conductivity mass is 0.38, and α uses ⟨√m⟩² = 0.38. Summed over the polar modes, α is 1.66, and with a mean phonon of 68 meV the length √(ħ/2mω) is 12.1 Å. The polaron is bound by 115 meV, and its mass is 0.52.", "Holes, at the zone-boundary point k = (0, 0, 1): the conductivity mass is 1.7, and α uses ⟨√m⟩² = 1.8. Summed over the polar modes, α is 3.58, and with a mean phonon of 68 meV the length √(ħ/2mω) is 5.6 Å. The polaron is bound by 257 meV, and its mass is 4.2. So heavy a carrier, with so short a length, may really be a small polaron, which this model doesn't describe.", "The remaining notes are on the crystal's structure and ground state.", "The crystal lies 77 meV per atom above another structure of this formula, a measured one (COD 1529022) in space group Pbam."]}, "run_times": {"this_property": ["r²SCAN DFPT Γ-point phonons, permittivity and Born charges with their ground state (14 atoms, 48 k-points, further k-points of its own for the field's response): 21 s on 16 vCPUs (AMD EPYC).", "r²SCAN single point with band energies, 2 runs (14 atoms, 48 k-points, bands at 56 k-points): 16 s each on 4 vCPUs (AMD EPYC).", "Together these used 7.7 vCPU-minutes."]}}